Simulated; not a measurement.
{"formula": "Ni3Sn2Se2", "space_group": "R-3m", "property": "relaxed structure and formation energy", "method": {"name": "r²SCAN", "program": "dft", "known_error": "On compounds other than oxides and halides in our tests, it missed measured formation enthalpies by 0.06 eV per atom and volumes by 1.6% on average. Its competing phases and elements may have used any of our builds. Put on one zero, their energies agreed within 0.13 meV per atom in nine of ten, but about one magnetic run in fifty ended in another state."}, "notes": ["A learned potential took the relaxation's first steps, and DFT finished it. No distortion of lower symmetry was looked for, except any that an order of spins or orbitals brings, so the crystal may be unstable against one.", "The values with spin–orbit coupling rest on a further run, with no atom moved. All the others leave it out.", "The hull is built from a list of measured and predicted phases of these elements, in the same method. Most of those were relaxed by a learned potential and then loosely by DFT, which in a few left the potential's cell as it was.", "In our tests the cohesive energies of 22 transition metals missed by 0.4 eV per atom on average, and a compound carries its elements' errors in proportion.", "The states at the Fermi level are averaged over about 0.1 eV.", "A label such as Sn1 counts that element's sites, in the structure's order.", "The formation energy is relative to ferromagnetic fcc Ni, grey Sn and trigonal Se.", "Our list of phases has no other structure of this formula, so none was compared."], "structure": {"cell": {"a": 5.536, "c": 13.756}, "sites": [["Ni", "9d", 0.5, 0, 0.5], ["Sn", "3a", 0, 0, 0], ["Sn", "3b", 0, 0, 0.5], ["Se", "6c", 0, 0, 0.2848]], "relaxed_in": "r²SCAN", "before_relaxation": {"source": "a calculated one from the Open Quantum Materials Database", "space_group": "R-3m", "cell": {"a": 5.545, "c": 13.937}, "sites": [["Ni", "9d", 0.5, 0, 0.5], ["Sn", "3a", 0, 0, 0], ["Sn", "3b", 0, 0, 0.5], ["Se", "6c", 0, 0, 0.286]]}}, "values": {"formation_energy_eV_per_atom": -0.262, "energy_above_hull_meV_per_atom": 67, "cohesive_energy_eV_per_atom": 3.91, "band_gap_eV": 0.0, "states_at_fermi_level_per_eV_per_atom": 0.52, "unenhanced_sommerfeld_coefficient_mJ_per_K2_per_mol_of_atoms": 1.24, "density_g_per_cm3": 7.8, "volume_Å3_per_atom": 17.39, "magnetic_order": "none", "formation_energy_with_spin_orbit_eV_per_atom": -0.258, "band_gap_with_spin_orbit_eV": 0.0, "states_at_fermi_level_with_spin_orbit_per_eV_per_atom": 0.53, "dimensions_of_bonding": 3, "is_polar": false, "nearest_neighbours_Å": {"Ni–Se": 2.28, "Ni–Sn": 2.77}, "neighbours": {"Ni": "2 Se at 2.28 Å (180° apart), 4 Ni at 2.77 Å and 4 Sn (2 at 2.77 and 2 at 2.79 Å)", "Sn1": "6 Ni at 2.79 Å and 6 Se at 3.27 Å [2 more Se at 3.92 Å]", "Sn2": "6 Ni at 2.77 Å and 2 Se at 2.96 Å", "Se": "3 Ni at 2.28 Å and 4 Sn (1 at 2.96 and 3 at 3.27 Å) [distorted SeNi₃ trigonal pyramid]"}, "shortest_distances_of_other_pairs_Å": {"Sn–Sn": 3.93}, "lowest_mixture_of_other_formulas": [{"formula": "NiSnSe", "space_group": "Pbca", "share_of_atoms": 0.667, "formation_energy_eV_per_atom": -0.363, "structure_is_by_analogy": true}, {"formula": "Ni5SnSe2", "space_group": "I4/mmm", "share_of_atoms": 0.254, "formation_energy_eV_per_atom": -0.277, "structure_is_from": "Alexandria"}, {"formula": "Ni3Sn2", "space_group": "Pnma", "share_of_atoms": 0.079, "formation_energy_eV_per_atom": -0.215, "structure_is_from": "the Materials Project"}], "energy_above_that_mixture_meV_per_atom": 67}, "notes_on_the_results": {"notes": ["Through its 6 Se, Sn1 shares edges with 6 Sn, and corners with 6 Sn (Sn–Se–Sn 78°). Through its 2 Se, Sn2 shares corners with 6 Sn (Sn–Se–Sn 78°). That count leaves out Ni.", "The relaxed crystal is itself among the listed phases, one built by analogy with a form of Ni₃Sn₂S₂.", "No lower state came from starting with parallel or opposed spins."]}, "run_times": {"relaxation_and_ground_state": ["The learned potential PET-OMat, first guess at the structure, which DFT may not use (7 atoms): 10 s on 4 vCPUs (AMD EPYC).", "r²SCAN single point, 8 runs (7 atoms): from 8 s (320 k-points, light settings) to 32 s (320 k-points, spin-polarised, light settings) on 4 vCPUs, summing to 2.1 min.", "r²SCAN single point, 4 runs (14 atoms, spin-polarised, light settings): from 8 s (200 k-points) to 17 s (160 k-points) on 16 vCPUs (AMD EPYC), summing to 50 s.", "r²SCAN relaxation (7 atoms, 7×7×7 k-mesh, 6 steps): 17 s on 4 vCPUs (AMD EPYC).", "r²SCAN single point with band energies (7 atoms, 7×7×7 k-mesh, bands at 189 k-points): 23 s on 4 vCPUs (AMD EPYC).", "r²SCAN single point with density of states (7 atoms, 196 k-points, 1,568-point k-mesh for the density of states): 25 s on 4 vCPUs (AMD EPYC).", "r²SCAN+SOC single point with density of states (7 atoms, 196 k-points, 1,568-point k-mesh for the density of states): 20 s on 16 vCPUs (AMD EPYC).", "Together these used 32 vCPU-minutes."]}}